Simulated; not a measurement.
{"formula": "CaPb2UO6", "space_group": "P2_1/c", "property": "elastic stiffness", "method": {"name": "r²SCAN, from the stresses under strains of about 1% with the atoms relaxed, at 0 K", "program": "dft", "known_error": "In our tests of r²SCAN on semiconductors and insulators without moments, the bulk modulus was typically 6% from the measured one (167 crystals), and the shear modulus 4%, mostly too high (57)."}, "notes": ["The constants are the independent ones, in Voigt's notation, with x along a and y in the plane of a and b.", "The first three moduli are a polycrystal's, as Hill's means of Reuss's and Voigt's bounds, and they give the sound speeds and the Debye temperature. The hydrostatic bulk modulus is a single crystal's, in the limit of zero pressure. The minimum conductivity is Cahill's estimate of what vibrations alone would carry in the same solid fully disordered, at high temperature, and isn't the crystal's.", "An elastically stable crystal can still have unstable vibrations.", "The values leave out spin–orbit coupling.", "The remaining notes are on the crystal's structure and ground state.", "Where empty 5f levels set the gap, that in r²SCAN can be far narrower than a hybrid functional's, and we haven't tested it against measurement.", "With spin–orbit coupling a gap in r²SCAN is usually too narrow, so it needn't be nearer the real one than the gap without."], "structure": {"cell": {"a": 5.872, "b": 6.17, "c": 10.459, "beta": 123.87}, "sites": [["Ca", "2a", 0, 0, 0], ["Pb", "4e", 0.2437, 0.0493, 0.731], ["U", "2d", 0.5, 0, 0.5], ["O", "4e", 0.1674, 0.1692, 0.4771], ["O", "4e", 0.279, 0.727, 0.4518], ["O", "4e", 0.355, 0.0441, 0.2601]], "relaxed_in": "r²SCAN", "starting_structure": "a calculated one from the Materials Project"}, "values": {"bulk_modulus_GPa": 53.6, "shear_modulus_GPa": 35.9, "young_modulus_GPa": 88.0, "poisson_ratio": 0.23, "elastically_stable": true, "elastic_constants_GPa": {"C11": 124, "C12": 40.3, "C13": 34.7, "C22": 93.6, "C23": 30.5, "C33": 77.4, "C44": 39.1, "C55": 40.1, "C66": 41.1, "C15": 9.2, "C25": 8.8, "C35": 11.7, "C46": 0.6}, "density_g_per_cm3": 8.32, "hydrostatic_bulk_modulus_GPa": 50.9, "bulk_modulus_bounds_GPa": [50.9, 56.2], "shear_modulus_bounds_GPa": [35.1, 36.7], "universal_anisotropy_index": 0.34, "bulk_over_shear_modulus": 1.49, "young_moduli_along_x_y_z_GPa": [99.6, 74.8, 61.6], "linear_compressibilities_along_x_y_z_per_TPa": [3.68, 6.49, 9.48], "longitudinal_sound_speed_km_per_s": 3.49, "transverse_sound_speed_km_per_s": 2.08, "mean_sound_speed_km_per_s": 2.3, "debye_temperature_K": 273, "minimum_lattice_thermal_conductivity_W_per_m_K": 0.68}, "ground_state": {"method": "r²SCAN", "program": "dft", "energy_above_hull_meV_per_atom": 61, "magnetic_order": "none"}, "run_times": {"this_property": ["r²SCAN relaxation in a fixed cell for the elastic constants, 9 runs (20 atoms, 60 k-points): from 17 s (4 steps) to 53 s (6 steps) on 16 vCPUs (AMD EPYC), summing to 5.1 min."]}}